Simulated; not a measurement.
{"formula": "KB3O5", "space_group": "P2_1/c", "property": "relaxed structure and ground state", "method": {"name": "optB88-vdW", "program": "VASP 6.6.1", "in_general": "The crystal is relaxed with density functional theory in VASP, a plane-wave PAW code, using optB88-vdW, a nonlocal van der Waals functional, with spin. DFT starts from a learned potential's guess (PET-MAD or PET-OMat) where that lies near the starting structure, and from the starting structure too where the guess goes far. A few collinear magnetic orders are tried wherever a moment survives, and the relaxation keeps the starting symmetry unless such an order lowers it. All this is at 0 K, for perfectly ordered crystals, without zero-point energy, spin–orbit coupling or a Hubbard U. VASP gives the energies, forces and stresses, and our own optimiser moves the atoms and the cell, with the stress corrected for the finite cutoff."}, "structure": {"cell": {"a": 9.251, "b": 6.664, "c": 21.077, "beta": 94.81}, "sites": [["K", "4e", 0.067, 0.0642, 0.2654], ["K", "4e", 0.2275, 0.6966, 0.5378], ["K", "4e", 0.3976, 0.6929, 0.3818], ["B", "4e", 0.0174, 0.203, 0.1125], ["B", "4e", 0.1051, 0.1407, 0.9012], ["B", "4e", 0.1484, 0.0046, 0.4227], ["B", "4e", 0.2037, 0.0735, 0.669], ["B", "4e", 0.262, 0.2411, 0.573], ["B", "4e", 0.3357, 0.2476, 0.965], ["B", "4e", 0.3526, 0.7114, 0.2169], ["B", "4e", 0.4126, 0.0292, 0.2783], ["B", "4e", 0.4878, 0.2235, 0.3724], ["O", "4e", 0.0172, 0.0039, 0.8687], ["O", "4e", 0.0591, 0.1573, 0.3956], ["O", "4e", 0.0812, 0.1905, 0.6699], ["O", "4e", 0.1148, 0.6934, 0.9141], ["O", "4e", 0.1226, 0.1915, 0.0633], ["O", "4e", 0.2215, 0.9182, 0.7105], ["O", "4e", 0.2317, 0.0943, 0.9355], ["O", "4e", 0.2743, 0.0468, 0.4585], ["O", "4e", 0.3051, 0.1191, 0.6254], ["O", "4e", 0.318, 0.8804, 0.2577], ["O", "4e", 0.3662, 0.2083, 0.0334], ["O", "4e", 0.3799, 0.1142, 0.3366], ["O", "4e", 0.3894, 0.7172, 0.6541], ["O", "4e", 0.4714, 0.2263, 0.9341], ["O", "4e", 0.4709, 0.5911, 0.2511]], "relaxed_in": "optB88-vdW", "starting_structure": "one from the Crystallography Open Database (Filatov et al., 2004), in which we moved two misplaced O atoms to complete its borate groups", "before_relaxation": {"space_group": "P2_1/c", "cell": {"a": 9.319, "b": 6.648, "c": 21.094, "beta": 94.38}, "sites": [["K", "4e", 0.0681, 0.0364, 0.2601], ["K", "4e", 0.2305, 0.6987, 0.5378], ["K", "4e", 0.4034, 0.6857, 0.3836], ["B", "4e", 0.0176, 0.2026, 0.112], ["B", "4e", 0.106, 0.1423, 0.9003], ["B", "4e", 0.1471, 0.0038, 0.4208], ["B", "4e", 0.2006, 0.0729, 0.6672], ["B", "4e", 0.255, 0.2394, 0.5708], ["B", "4e", 0.3315, 0.2496, 0.9634], ["B", "4e", 0.3526, 0.7031, 0.2159], ["B", "4e", 0.4161, 0.0157, 0.279], ["B", "4e", 0.4854, 0.2147, 0.3722], ["O", "4e", 0.0178, 0.0047, 0.8698], ["O", "4e", 0.0616, 0.157, 0.3927], ["O", "4e", 0.0824, 0.194, 0.6693], ["O", "4e", 0.1127, 0.6931, 0.9129], ["O", "4e", 0.1206, 0.1919, 0.0627], ["O", "4e", 0.2214, 0.916, 0.7075], ["O", "4e", 0.2298, 0.0962, 0.9343], ["O", "4e", 0.2695, 0.0461, 0.4576], ["O", "4e", 0.2992, 0.1155, 0.6224], ["O", "4e", 0.3292, 0.8743, 0.2507], ["O", "4e", 0.36, 0.2093, 0.0316], ["O", "4e", 0.3835, 0.098, 0.3376], ["O", "4e", 0.3934, 0.7232, 0.6542], ["O", "4e", 0.4656, 0.2299, 0.9328], ["O", "4e", 0.4668, 0.5771, 0.2489]]}}, "values": {"volume_Å3_per_atom": 11.99, "density_g_per_cm3": 2.33, "formation_energy_eV_per_atom": -2.604, "band_gap_eV": 5.26, "least_direct_gap_eV": 5.26, "magnetic_order": "none"}, "notes_on_the_results": {"notes": ["Relaxed KB₃O₅: space group P2_1/c, 108 atoms in the primitive cell, 11.99 Å³ per atom, 2.33 g/cm³", "Neighbours: K1 has 7 O at 2.61 to 3.16 Å [2 more O at 3.57 to 3.66 Å]. K2 and K3 have 10 O at 2.71 to 3.49 Å [1 more O at 3.72 to 3.74 Å]. B1, B6 and B7 have 4 O at 1.47 to 1.50 Å. B2, B3, B4, B5, B8 and B9 have 3 O at 1.35 to 1.41 Å. O1, O2, O9 and O13 have 2 B at 1.36 to 1.48 Å (119 to 128° apart) and 2 K (1 at 2.77 to 3.04 and 1 at 3.25 to 3.49 Å). O3, O4, O7 and O10 have 2 B at 1.36 to 1.50 Å (122 to 133° apart) and 2 K at 2.61 to 2.94 Å. O5, O6 and O15 have 2 B at 1.35 to 1.49 Å (121 to 124° apart) and 1 K at 2.76 to 2.97 Å. O8, O11, O12 and O14 have 2 B at 1.36 to 1.49 Å (118 to 125° apart) and 2 K at 2.71 to 3.16 Å. The shortest K–B distance is 3.10 Å and K–K 3.60 Å.", "DFT ends in this structure both from the starting structure and from a learned potential's guess.", "Formation energy: −2.604 eV per atom, from bcc K (space group Im-3m), α-rhombohedral B (space group R-3m) and O₂ molecules.", "Magnetism: no moments survive from a start with parallel spins.", "Band gap (optB88-vdW): 5.26 eV, direct, at Γ."]}, "run_times": {"this_calculation": ["The learned potential PET-MAD, first guess at the structure, which DFT may not use (108 atoms): 45 s on 4 vCPUs (AMD EPYC).", "VASP, optB88-vdW single point, 3 runs (108 atoms): from 14 min to 32 min (both of those: 6 k-points, spin-polarised, light settings) on 32 vCPUs (AMD EPYC), summing to 71 min.", "The learned potential PET-OMat, finite-difference Hessian to precondition DFT's relaxation, 2 runs (108 atoms): 54 s to 1.8 min each on 4 vCPUs (AMD EPYC).", "VASP, optB88-vdW relaxation, 2 runs (108 atoms): 51 min (4 k-points, 7 steps) and 64 min (6 k-points, 5 steps) on 32 vCPUs (AMD EPYC).", "VASP, optB88-vdW single point with band energies (108 atoms, 8 k-points, bands at 59 k-points): 1.7 h on 32 vCPUs (AMD EPYC).", "Together these used 153 vCPU-hours."]}}